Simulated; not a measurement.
{"material": "I4/mcm Mo₅Si₃(101) on R-3m Ti₅Al₂C₃(0001)", "family": "joints between two conductors", "design": {"substrate": "Ti5Al2C3", "film": "Mo5Si3", "fit": 1}, "method": "One abrupt interface between two stoichiometric slabs in vacuum, at 0 K, with the film strained to the substrate. Indices are on the axes of each space group's standard setting. Each crystal was relaxed beforehand in r²SCAN+rVV10 in VASP. The learned potential PET-MAD ranked its faces and endings, and with D3 chose the arrangement, and but for magnetic metals and some other magnets set the film's thinning and inner displacements and each slab's far face, which DFT holds as they are. r²SCAN+rVV10 in our DFT code (PAW, 480 eV, dipole correction) relaxed up to 6 Å on each side of the interface, and the same atoms of each slab alone, for up to three pairs of endings. The values are those of the pair with the highest work of separation less the cost of its two cuts, which is the potential's less what the bare slabs gain in DFT.", "check_against_measurements": {"summary": "The works were compared with published values for 30 pairs. The 6 pairs of solid elements, whose values rest on estimated surface energies, were 0.27 J/m² off (root mean square), but the 24 of a metal on a carbide, nitride or boride, mostly measured as liquid drops and then raised by 28% (the median by which the solid metals' calculated surface energies exceed their liquids' measured surface tensions), were 1.3 J/m² too high on average, and their differences hardly beat predicting none (1.15 against 1.26 J/m²). The work functions of 41 faces, nearly all of elements, were 0.31 eV off, and 0.11 eV too low on average. Works between other compounds, and the distance, are unchecked. About a fifth of the library was added after this comparison: most of its magnets, ordered alloys and semimetals, every crystal of over 24 atoms, and those with Pr, Nd or a noble gas.", "properties": {"work of separation": {"bar": "missed, with an error in a change of 1.18 J/m², against a bar of 0.45 and 1.44 for predicting no change", "least_change_taken_as_resolved": "1.45 J/m²"}, "contact potential": {"bar": "missed, with an error in a change of 0.41 eV, against a bar of 0.30 and 0.82 for predicting no change", "least_change_taken_as_resolved": "0.45 eV"}}}, "warnings": ["Nothing tests how far the two crystals would react in time, or whether this interface could be grown. Other faces, endings or oxygen contents can give very different values."], "substrate": {"formula": "Ti5Al2C3", "space_group": "R-3m", "lattice_lengths_A": [3.061, 3.061, 48.44], "face": "(0001)", "cells_in_the_ending": 1, "outer_planes_before_relaxing": "Ti, C at 1.1 Å, Ti at 2.4 Å", "on_the_relaxed_bare_face": "each element's outermost atom lies at a depth of 0.0 Å for Ti, 1.0 Å for C and 7.0 Å for Al", "bare_work_function_eV": 4.82}, "film": {"formula": "Mo5Si3", "space_group": "I4/mcm", "lattice_lengths_A": [9.634, 9.634, 4.892], "face": "(101)", "cells_in_the_ending": 1, "outer_planes_before_relaxing": "Mo, MoSi at 0.5 Å, Mo₂Si at 0.8 Å, Si at 1.1 Å", "on_the_relaxed_bare_face": "each element's outermost atom lies at a depth of 0.0 Å for Mo and 0.2 Å for Si", "note": "The lattice lengths are the unstrained crystal's, and the bare levels the strained film's.", "bare_work_function_eV": 4.71}, "fit": "2 cells of Mo₅Si₃(101) on 12 of Ti₅Al₂C₃(0001), with [010] along [2-1-10], in 97.4 Å² and 216 atoms; the film is strained by −1.9% and −4.7% in the plane and +2.8% along its normal", "values": {"work_of_separation_J_per_m2": 4.45, "shortest_distance_across_A": 2.42, "contact_potential_eV": -0.11}, "standard_errors": {"work_of_separation_J_per_m2": 0.03, "contact_potential_eV": 0.06, "shortest_distance_across_A": 0.03}, "definitions": {"work_of_separation_J_per_m2": "The energy to part the interface into two relaxed slabs, with the film still strained.", "shortest_distance_across_A": "The shortest distance between an atom of the substrate and one of the film.", "contact_potential_eV": "The film's work function less the substrate's, on the bare faces that join.", "standard_errors": "Rough allowances for tied endings, a field in a slab, charge in r²SCAN's bands or a semimetal's gap on the k-mesh. They aren't statistical, and leave out the method's own error."}, "search": ["the learned potential PET-MAD, with D3's dispersion, relaxed 126 placings of 9 pairs of endings, and has a work of separation of 4.89 J/m² for this one", "Ti₅Al₂C₃ ends, before relaxing and in one cell of its face, in Ti, C at 1.1 Å, Ti at 2.4 Å", "Mo₅Si₃ ends, before relaxing and in one cell of its face, in Mo, MoSi at 0.5 Å, Mo₂Si at 0.8 Å, Si at 1.1 Å"], "other_endings": ["in the same DFT with Mo₅Si₃ ending in MoSi, Mo₂Si at 0.4 Å, Si at 0.7 Å, Mo at 1.1 Å, which ranks 0.11 J/m² behind: contact potential −0.24 eV and work of separation 4.51 J/m², with a bare work function of 4.59 eV for Mo₅Si₃ and Si–Ti nearest across (its joined cell's furthest atom, of Si, moved 0.43 Å)", "in the same DFT with Mo₅Si₃ ending in Mo, Mo at 0.7 Å, MoSi at 1.2 Å, Mo₂Si at 1.5 Å, which ranks 0.47 J/m² behind: contact potential −0.60 eV and work of separation 4.17 J/m², with a bare work function of 4.23 eV for Mo₅Si₃ and Mo–Ti nearest across (its joined cell's furthest atom, of Mo, moved 0.66 Å)", "another pair of endings ties with the first, in this ranking or in the potential's alone, so its values could have come first"], "bonding": "shortest distance across 2.42 Å (Mo–Ti, the film's atom first); contacts within 1.17 times their covalent radii and 0.7 Å of both atoms' shortest: Mo–Ti 21.6 per nm² at 2.42–3.54 Å, Si–Ti 13.4 per nm² at 2.54–3.10 Å", "structure": {"cell_A": [[-4.591, -7.953, 0.0], [9.183, -5.302, 0.0], [0.0, 0.0, 40.96]], "symbols": "Al Ti C Ti Al Ti C Ti C Ti Al Ti C Ti Al Ti C Ti C Ti Al Ti C Ti Al Ti C Ti C Ti Al Ti C Ti Al Ti C Ti C Ti Al Ti C Ti Al Ti C Ti C Ti Al Ti C Ti Al Ti C Ti C Ti Al Ti C Ti Al Ti C Ti C Ti Al Ti C Ti Al Ti C Ti C Ti Al Ti C Ti Al Ti C Ti C Ti Al Ti C Ti Al Ti C Ti C Ti Al Ti C Ti Al Ti C Ti C Ti Al Ti C Ti Al Ti C Ti C Ti Mo Si Mo Mo Si Mo Si Mo Mo Si Mo Mo Si Mo Si Mo Mo Si Mo Mo Si Mo Si Mo Mo Si Mo Mo Si Mo Si Mo Mo Si Mo Mo Si Mo Si Mo Mo Si Mo Mo Si Mo Si Mo Mo Si Mo Mo Si Mo Si Mo Mo Si Mo Mo Si Mo Si Mo Mo Si Mo Mo Si Mo Si Mo Mo Si Mo Mo Si Mo Si Mo Mo Si Mo Mo Si Mo Si Mo Mo Si Mo Mo Si Mo Si Mo", "substrate_atoms": 120, "positions_from_the_learned_potential_A": [[0.01, -7.07, 6.54], [-1.53, -7.95, 8.77], [-1.53, -6.19, 9.93], [0.0, -7.07, 11.07], [-1.53, -7.95, 13.32], [-0.0, -7.07, 15.6], [-1.53, -6.18, 16.67], [-1.51, -7.94, 17.96], [0.03, -7.06, 19.27], [-1.56, -6.14, 20.24], [-1.52, -4.42, 6.54], [-3.06, -5.3, 8.77], [6.12, -8.84, 9.93], [-1.53, -4.42, 11.07], [-3.06, -5.3, 13.32], [-1.53, -4.42, 15.6], [6.12, -8.83, 16.68], [6.1, -10.59, 17.97], [-1.55, -4.39, 19.2], [6.15, -8.91, 20.47], [4.6, -9.72, 6.54], [3.06, -10.6, 8.77], [3.06, -8.84, 9.93], [4.59, -9.72, 11.07], [3.06, -10.6, 13.32], [4.59, -9.72, 15.6], [3.07, -8.83, 16.68], [3.08, -10.59, 17.96], [4.59, -9.73, 19.3], [2.99, -8.85, 20.36], [3.07, -7.07, 6.54], [1.53, -7.95, 8.77], [1.53, -6.19, 9.93], [3.06, -7.07, 11.07], [1.53, -7.95, 13.32], [3.06, -7.07, 15.6], [1.53, -6.19, 16.67], [1.54, -7.93, 18.0], [3.03, -7.05, 19.31], [1.48, -6.12, 20.57], [1.54, -4.42, 6.54], [0.0, -5.3, 8.77], [0.0, -3.54, 9.93], [1.53, -4.42, 11.07], [0.0, -5.3, 13.32], [1.53, -4.42, 15.6], [-0.0, -3.53, 16.68], [0.01, -5.3, 17.98], [1.54, -4.43, 19.27], [0.01, -3.48, 20.27], [0.01, -1.77, 6.54], [-1.53, -2.65, 8.77], [7.65, -6.19, 9.93], [0.0, -1.77, 11.07], [-1.53, -2.65, 13.32], [-0.0, -1.77, 15.6], [7.65, -6.19, 16.67], [7.63, -7.94, 17.98], [0.03, -1.71, 19.24], [7.68, -6.17, 20.39], [6.13, -7.07, 6.54], [4.59, -7.95, 8.77], [4.59, -6.19, 9.93], [6.12, -7.07, 11.07], [4.59, -7.95, 13.32], [6.12, -7.07, 15.6], [4.59, -6.2, 16.68], [4.59, -7.96, 18.03], [6.14, -7.1, 19.35], [4.57, -6.18, 20.39], [4.6, -4.42, 6.54], [3.06, -5.3, 8.77], [3.06, -3.54, 9.93], [4.59, -4.42, 11.07], [3.06, -5.3, 13.32], [4.59, -4.42, 15.6], [3.06, -3.54, 16.67], [3.04, -5.33, 17.99], [4.55, -4.47, 19.19], [3.07, -3.51, 20.34], [-1.52, -9.72, 6.54], [1.53, -2.65, 8.77], [1.53, -0.88, 9.93], [3.06, -1.77, 11.07], [1.53, -2.65, 13.32], [3.06, -1.77, 15.6], [-3.06, -8.83, 16.67], [1.54, -2.65, 17.95], [-1.5, -9.71, 19.23], [-2.98, -8.83, 20.31], [-3.06, -7.07, 6.54], [0.0, -0.0, 8.77], [4.59, -11.49, 9.93], [-3.06, -7.07, 11.07], [-4.59, -7.95, 13.32], [-3.06, -7.07, 15.6], [4.59, -11.48, 16.67], [4.6, -13.24, 17.97], [-3.08, -7.06, 19.22], [4.58, -11.49, 20.43], [3.07, -12.37, 6.54], [6.12, -5.3, 8.77], [6.12, -3.54, 9.93], [7.65, -4.42, 11.07], [6.12, -5.3, 13.32], [7.65, -4.42, 15.6], [6.13, -3.54, 16.67], [6.12, -5.35, 17.95], [7.68, -4.45, 19.25], [6.09, -3.61, 20.15], [1.54, -9.72, 6.54], [4.59, -2.65, 8.77], [0.0, -8.84, 9.93], [1.53, -9.72, 11.07], [0.0, -10.6, 13.32], [1.53, -9.72, 15.6], [0.01, -8.83, 16.67], [4.58, -2.65, 17.93], [1.51, -9.73, 19.21], [0.03, -8.83, 20.35], [3.92, -11.84, 34.42], [0.19, -9.09, 34.2], [6.36, -10.14, 33.94], [-0.49, -6.74, 34.01], [3.99, -9.36, 34.19], [2.19, -7.69, 33.6], [3.94, -5.95, 33.77], [1.94, -10.62, 33.18], [5.1, -7.78, 32.52], [7.8, -4.61, 32.02], [4.83, -10.77, 31.88], [-1.54, -6.34, 31.76], [3.09, -8.98, 31.68], [0.61, -8.34, 31.55], [6.73, -9.3, 31.34], [3.06, -6.59, 30.92], [2.13, -10.81, 30.28], [5.35, -6.76, 29.87], [4.58, -9.05, 29.61], [-2.46, -5.78, 29.49], [2.14, -8.43, 29.47], [0.37, -6.62, 29.37], [4.28, -11.44, 29.11], [0.07, -9.61, 28.72], [3.26, -6.7, 28.04], [5.94, -3.54, 27.65], [2.97, -9.69, 27.41], [5.79, -10.54, 27.27], [1.19, -7.89, 27.27], [5.64, -5.94, 27.15], [4.87, -8.22, 26.88], [3.5, -12.14, 26.52], [0.27, -9.73, 25.83], [3.46, -5.64, 25.4], [2.74, -7.95, 25.21], [4.84, -9.99, 25.04], [0.24, -7.35, 25.06], [5.42, -4.23, 24.97], [2.42, -10.35, 24.79], [5.09, -7.17, 24.27], [3.64, -12.26, 23.64], [6.27, -9.06, 23.22], [1.14, -8.54, 23.02], [3.89, -9.54, 22.74], [-0.66, -7.03, 22.46], [-3.03, -6.15, 22.73], [3.16, -7.16, 22.51], [1.56, -10.98, 22.5], [1.63, -5.22, 34.42], [7.08, -7.77, 34.2], [4.07, -3.51, 33.94], [6.4, -5.42, 34.01], [1.69, -2.73, 34.19], [-0.1, -1.06, 33.6], [-2.95, -7.28, 33.77], [-0.35, -4.0, 33.18], [-1.79, -9.11, 32.52], [0.92, -5.93, 32.02], [2.54, -4.15, 31.88], [5.35, -5.01, 31.76], [0.8, -2.35, 31.68], [7.49, -7.01, 31.55], [4.44, -2.68, 31.34], [-3.83, -7.91, 30.92], [-0.16, -4.18, 30.28], [-1.54, -8.09, 29.87], [2.29, -2.42, 29.61], [4.43, -4.45, 29.49], [-0.16, -1.8, 29.47], [7.26, -5.29, 29.37], [1.98, -4.82, 29.11], [6.96, -8.29, 28.72], [-3.63, -8.03, 28.04], [-0.94, -4.87, 27.65], [0.67, -3.06, 27.39], [3.48, -3.9, 27.25], [8.07, -6.57, 27.26], [-1.25, -7.27, 27.15], [2.56, -1.58, 26.84], [1.2, -5.5, 26.5], [7.16, -8.41, 25.82], [-3.42, -7.0, 25.39], [0.4, -1.34, 25.18], [2.62, -3.31, 24.92], [7.14, -6.02, 25.04], [-1.48, -5.55, 24.93], [0.17, -3.74, 24.79], [-1.79, -8.52, 24.25], [1.4, -5.69, 23.66], [3.79, -2.24, 22.65], [7.91, -7.31, 22.99], [1.43, -2.94, 22.64], [6.2, -5.53, 22.54], [3.79, -4.76, 22.78], [0.68, -0.51, 22.62], [-0.69, -4.55, 22.48]], "relaxed_positions_A": [[0.01, -7.07, 6.54], [-1.53, -7.95, 8.77], [-1.53, -6.19, 9.93], [0.0, -7.07, 11.07], [-1.53, -7.95, 13.32], [0.0, -7.07, 15.6], [-1.53, -6.18, 16.67], [-1.52, -7.95, 17.96], [0.03, -7.06, 19.26], [-1.55, -6.15, 20.26], [-1.52, -4.42, 6.54], [-3.06, -5.3, 8.77], [6.12, -8.84, 9.93], [-1.53, -4.42, 11.07], [-3.06, -5.3, 13.32], [-1.53, -4.42, 15.6], [6.12, -8.83, 16.69], [6.11, -10.6, 17.97], [-1.54, -4.4, 19.22], [6.14, -8.91, 20.45], [4.6, -9.72, 6.54], [3.06, -10.6, 8.77], [3.06, -8.84, 9.93], [4.59, -9.72, 11.07], [3.06, -10.6, 13.32], [4.59, -9.72, 15.6], [3.06, -8.84, 16.69], [3.08, -10.61, 17.96], [4.59, -9.73, 19.29], [3.0, -8.86, 20.36], [3.07, -7.07, 6.54], [1.53, -7.95, 8.77], [1.53, -6.19, 9.93], [3.06, -7.07, 11.07], [1.53, -7.95, 13.32], [3.06, -7.07, 15.6], [1.53, -6.19, 16.68], [1.54, -7.93, 17.99], [3.04, -7.06, 19.3], [1.5, -6.15, 20.5], [1.54, -4.42, 6.54], [0.0, -5.3, 8.77], [0.0, -3.54, 9.93], [1.53, -4.42, 11.07], [0.0, -5.3, 13.32], [1.53, -4.42, 15.6], [0.0, -3.53, 16.68], [0.02, -5.3, 17.98], [1.55, -4.42, 19.28], [0.02, -3.5, 20.29], [0.01, -1.77, 6.54], [-1.53, -2.65, 8.77], [7.65, -6.19, 9.93], [0.0, -1.77, 11.07], [-1.53, -2.65, 13.32], [0.0, -1.77, 15.6], [7.65, -6.19, 16.68], [7.64, -7.95, 17.98], [0.02, -1.73, 19.25], [7.67, -6.19, 20.4], [6.13, -7.07, 6.54], [4.59, -7.95, 8.77], [4.59, -6.19, 9.93], [6.12, -7.07, 11.07], [4.59, -7.95, 13.32], [6.12, -7.07, 15.6], [4.59, -6.19, 16.69], [4.59, -7.96, 18.02], [6.13, -7.1, 19.34], [4.58, -6.16, 20.38], [4.6, -4.42, 6.54], [3.06, -5.3, 8.77], [3.06, -3.54, 9.93], [4.59, -4.42, 11.07], [3.06, -5.3, 13.32], [4.59, -4.42, 15.6], [3.06, -3.54, 16.67], [3.05, -5.32, 17.99], [4.56, -4.45, 19.21], [3.08, -3.5, 20.35], [-1.52, -9.72, 6.54], [1.53, -2.65, 8.77], [1.53, -0.88, 9.93], [3.06, -1.77, 11.07], [1.53, -2.65, 13.32], [3.06, -1.77, 15.6], [-3.06, -8.84, 16.67], [1.54, -2.65, 17.96], [-1.5, -9.71, 19.22], [-2.98, -8.84, 20.33], [-3.06, -7.07, 6.54], [0.0, -0.0, 8.77], [4.59, -11.49, 9.93], [-3.06, -7.07, 11.07], [-4.59, -7.95, 13.32], [-3.06, -7.07, 15.6], [4.59, -11.49, 16.67], [4.6, -13.25, 17.98], [-3.07, -7.07, 19.23], [4.6, -11.49, 20.39], [3.07, -12.37, 6.54], [6.12, -5.3, 8.77], [6.12, -3.54, 9.93], [7.65, -4.42, 11.07], [6.12, -5.3, 13.32], [7.65, -4.42, 15.6], [6.13, -3.54, 16.68], [6.12, -5.34, 17.96], [7.68, -4.44, 19.26], [6.1, -3.6, 20.2], [1.54, -9.72, 6.54], [4.59, -2.65, 8.77], [0.0, -8.84, 9.93], [1.53, -9.72, 11.07], [0.0, -10.6, 13.32], [1.53, -9.72, 15.6], [0.01, -8.83, 16.67], [4.59, -2.66, 17.94], [1.52, -9.73, 19.21], [0.03, -8.84, 20.33], [3.91, -11.84, 34.53], [0.18, -9.08, 34.31], [6.35, -10.13, 34.05], [-0.5, -6.73, 34.12], [3.97, -9.35, 34.3], [2.18, -7.68, 33.71], [3.92, -5.95, 33.88], [1.93, -10.62, 33.29], [5.09, -7.77, 32.63], [7.79, -4.6, 32.13], [4.82, -10.77, 31.99], [-1.55, -6.33, 31.87], [3.08, -8.97, 31.8], [0.59, -8.33, 31.66], [6.72, -9.29, 31.45], [3.05, -6.58, 31.04], [2.12, -10.8, 30.39], [5.33, -6.76, 29.98], [4.57, -9.04, 29.72], [-2.47, -5.77, 29.6], [2.12, -8.42, 29.58], [0.36, -6.61, 29.48], [4.26, -11.44, 29.22], [0.06, -9.6, 28.83], [3.24, -6.69, 28.15], [5.93, -3.53, 27.76], [2.95, -9.69, 27.5], [5.78, -10.52, 27.35], [1.18, -7.89, 27.37], [5.63, -5.95, 27.26], [4.86, -8.22, 26.94], [3.49, -12.14, 26.62], [0.26, -9.73, 25.94], [3.44, -5.62, 25.44], [2.72, -7.94, 25.31], [4.84, -10.0, 25.08], [0.25, -7.35, 25.14], [5.44, -4.25, 25.06], [2.4, -10.33, 24.82], [5.09, -7.18, 24.42], [3.63, -12.25, 23.68], [6.24, -9.05, 23.23], [1.16, -8.54, 23.08], [3.88, -9.54, 22.77], [-0.7, -7.1, 22.48], [-3.03, -6.16, 22.79], [3.2, -7.16, 22.54], [1.5, -10.95, 22.55], [1.61, -5.21, 34.53], [7.07, -7.76, 34.31], [4.05, -3.5, 34.05], [6.39, -5.41, 34.12], [1.68, -2.72, 34.3], [-0.12, -1.05, 33.71], [-2.97, -7.27, 33.88], [-0.37, -3.99, 33.29], [-1.8, -9.1, 32.63], [0.9, -5.93, 32.13], [2.52, -4.14, 31.99], [5.33, -5.0, 31.87], [0.78, -2.35, 31.8], [7.48, -7.01, 31.66], [4.42, -2.67, 31.45], [-3.84, -7.9, 31.04], [-0.18, -4.17, 30.39], [-1.56, -8.08, 29.98], [2.27, -2.41, 29.72], [4.42, -4.44, 29.6], [-0.17, -1.79, 29.58], [7.24, -5.29, 29.48], [1.97, -4.81, 29.22], [6.94, -8.28, 28.83], [-3.64, -8.02, 28.15], [-0.96, -4.86, 27.76], [0.66, -3.07, 27.48], [3.47, -3.89, 27.32], [8.06, -6.57, 27.36], [-1.26, -7.27, 27.26], [2.54, -1.59, 26.94], [1.2, -5.5, 26.6], [7.16, -8.42, 25.89], [-3.44, -6.98, 25.47], [0.41, -1.32, 25.27], [2.63, -3.29, 24.97], [7.15, -6.01, 25.11], [-1.48, -5.56, 25.01], [0.18, -3.73, 24.84], [-1.79, -8.53, 24.41], [1.37, -5.7, 23.7], [3.74, -2.18, 22.63], [7.9, -7.32, 23.06], [1.4, -2.95, 22.67], [6.18, -5.53, 22.59], [3.76, -4.74, 22.84], [0.69, -0.53, 22.67], [-0.7, -4.58, 22.54]], "largest_force_eV_per_A": 0.07}, "run_times": ["structure search with the learned potential PET-MAD and D3 (216 atoms): 827 s on 16 vCPUs (AMD EPYC).", "r²SCAN+rVV10 relaxation of a slab in our DFT code, 7 runs (96 to 216 atoms): 117 to 754 s each on 16 vCPUs (AMD EPYC, Intel Xeon).", "r²SCAN+rVV10 single point of a slab in our DFT code, 3 runs (216 atoms): 242 to 386 s each on 60 vCPUs (AMD EPYC).", "r²SCAN+rVV10 single point of a slab in our DFT code, 4 runs (96 to 120 atoms): 94 to 173 s each on 16 vCPUs (AMD EPYC)."]}